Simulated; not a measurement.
{"formula": "MgB12C2", "space_group": "Imma", "property": "point defect", "of": {"defect": "P on C's site"}, "method": {"name": "HSE06 supercell at one k-point, with the atoms held where r²SCAN left them after a search in PBEsol, and corrected for its size", "program": "VASP 6.6.1, with our DFT code for the band gap and the permittivities, and pydefect 0.10.1 for the correction"}, "notes": ["Charges from +1 to −1 were calculated, in a supercell of 120 atoms whose images lie 9.7 Å apart. There, at one mean-value k-point, away from Γ, VASP relaxed ten defect structures with PBEsol, and then, with r²SCAN, the best at each charge that the defect held. A relaxation stops, often at its first step in the second functional, once it is predicted to gain under 4 meV more in the first or 8 meV in the second, and that gain is counted. One that runs out of steps may have up to 50 meV left. The size correction (after Kumagai and Oba) uses a static permittivity of 10.1 to 14.4 by axis.", "Only the nearest neighbours are listed, so longer bonds may be left out.", "The remaining notes are on the crystal's structure and ground state.", "The gap in r²SCAN is typically 20 to 30% too narrow, by our tests."], "caution": "Some of these results are doubtful; see the notes after them.", "values": {"host_band_gap_eV": 2.94, "stable_charges": [1, 0], "transition_levels": [{"charges": "+1/0", "above_valence_band_eV": 2.89, "below_conduction_band_eV": 0.05, "kind": "shallow donor"}]}, "structure": {"cell": {"a": 5.603, "b": 9.802, "c": 7.916}, "sites": [["Mg", "4e", 0, 0.25, 0.1379], ["B", "8h", 0, 0.0936, 0.6814], ["B", "8h", 0, 0.1671, 0.4794], ["B", "16j", 0.1615, 0.0641, 0.3396], ["B", "16j", 0.2396, 0.085, 0.948], ["C", "8h", 0, 0.1619, 0.871]], "relaxed_in": "r²SCAN", "starting_structure": "a calculated one from the Materials Project"}, "ground_state": {"method": "r²SCAN", "program": "our DFT code", "energy_above_hull_meV_per_atom": 0, "magnetic_order": "none"}, "notes_on_the_results": {"notes": ["VASP then ran HSE06 on two of the defect's structures and on the perfect cell, with the atoms held. Those are the states that were stable in r²SCAN or might become so, and the hybrid hasn't tested any other charge. The valence-band top is the perfect cell's highest level, moved by r²SCAN's step from its k-point to the true top, and the gap of 2.9 eV is HSE06's by our DFT code.", "As the Fermi level rises through the gap, the defect's charge goes from +1 to 0. (+1/0) is shallow: no deeper state of its electron was found, and a hydrogen-like model with a calculated band mass of 0.46 free-electron masses binds it by roughly 0.047 eV. No negative state was found to be stable in the gap.", "Counting from the valence-band top, the study from r²SCAN's energies, in the same gap, has (+1/0) shallow, about 0.047 eV from the conduction-band bottom by a hydrogen-like model.", "At a charge of +1, it has 1 C at 1.79 Å and 3 B at 1.83 to 1.87 Å, where C had 3 B at 1.65 Å and 1 C at 1.73 Å.", "In HSE06 some of the charge is in a band at a charge of 0, so that state is left out.", "At a charge of −1 the extra electrons spread widely from each of the search's usual starting structures that settled in PBEsol, whose conduction band lies too low. So four distorted starting structures were relaxed again at a k-point where that band lies 0.28 eV higher. None gave a settled structure with those electrons localised in the gap. A DX centre isn't ruled out.", "These further numbers aren't settled. A state at a charge of 0 isn't counted, since some of the charge is in a band. If it is counted, then by HSE06's own states, at +1 and 0, (+1/0) lies 0.01 eV below the conduction-band bottom. The energy of so spread an electron depends on the cell. At its one k-point, the perfect crystal's lowest empty level lies 0.48 eV above the conduction-band bottom, and the electron gains up to 0.15 eV by exchange with itself.", "A shallow level's depth isn't the hybrid's own, since the model takes its mass and permittivity from the study in r²SCAN. HSE06 often makes so wide a gap too narrow, by a few tenths of an eV or, in the widest, by over 2 eV, so levels may lie further from one edge or both than is given, and one just inside the true gap may be missed."], "on_the_method": {"known_error": "Twenty donors' levels were 0.13 eV from measured ones on average, but the eight deeper than 0.1 eV were 0.3 off and the worst 1.2."}}, "run_times": {"this_property": ["Our DFT code, r²SCAN single point (30 atoms, 45 k-points): 6 s on 4 vCPUs (AMD EPYC).", "Our DFT code, HSE06 single point with band energies (30 atoms, 45 k-points, bands at 8 k-points): 70 s on 16 vCPUs (AMD EPYC).", "Our DFT code, r²SCAN single point with band energies (30 atoms, 75 k-points, bands at 4 k-points): 7 s on 4 vCPUs (AMD EPYC).", "Our DFT code, r²SCAN DFPT Γ-point phonons, permittivity and Born charges with their ground state (30 atoms, 75 k-points, further k-points of its own for the field's response): 52 s on 16 vCPUs (AMD EPYC).", "pydefect, finite-size charge corrections, 10 runs: 2 to 4 s each on 4 vCPUs, summing to 25 s.", "Its runs, timed or not, include those on the perfect crystal, and the semilocal search for the defect's structures."]}}